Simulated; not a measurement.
{"formula": "Pm3FeO6", "space_group": "Cmc2_1", "property": "relaxed structure and formation energy", "method": {"name": "r²SCAN+U (U = 2.5 eV on Fe)", "program": "our DFT code", "known_error": "On oxides and halides with a U in our tests, it missed measured formation enthalpies by 0.03 eV per atom and volumes by 1% on average. Its competing phases and elements may have used any of our builds. Put on one zero, their energies agreed within 0.13 meV per atom in nine of ten, but about one magnetic run in fifty ended in another state."}, "notes": ["A learned potential took the relaxation's first steps, and DFT finished it. No distortion of lower symmetry was looked for, except any that an order of spins or orbitals brings, so the crystal may be unstable against one.", "The hull is built from a list of measured and predicted phases of these elements, in the same method. Most of those were relaxed by a learned potential and then loosely by DFT, which in a few left the potential's cell as it was.", "The energies of the metals with a U, and of O₂, F₂ and Cl₂, each have a shift that is fitted to measured formation enthalpies.", "The density takes Pm's mass number as 145.", "A label such as Pm1 counts that element's sites, in the structure's order.", "The formation energy is relative to double hcp Pm, Fe's fitted energy and O₂'s fitted energy.", "Our list of phases has no other structure of this formula, so none was compared.", "Pm is calculated as trivalent, with its 4f electrons held in the core, so their moment and levels are left out. Its PAW file is pslibrary's, regenerated with an added f projector that was set by agreement with VASP.", "Holding 4f in the core leaves false steps in formation energy from one lanthanide to the next. In our tests against measurement, and relative to La₂O₃, the sesquioxides in plain r²SCAN are bound too weakly by 0.4 eV for each Pr, 0.25 for Nd and 0.1 for Sm, and too strongly by up to 0.1 for Tb to Er and 0.2 for Tm. Gd's and Lu's, with 4f in the valence, are 0.15 and 0.2 too weak on that scale. The steps are smaller in alloys. The energy above the hull mostly cancels these steps. A frozen 4f shell overstates the lanthanides' contraction. In our r²SCAN tests against measured cells, insulators' volumes were typically 2% too large with Pr or Nd and 1 to 2% too small with Dy to Tm, against 0.5% too large with Y, La or Lu.", "Promethium has no stable isotope, so this crystal is radioactive.", "In our tests on oxides, the gap in r²SCAN with a U missed measured ones by 0.5 eV on average, and was about as often too wide as too narrow.", "r²SCAN+U can choose the wrong magnetic order, or give one to a crystal that really has none."], "values": {"formation_energy_eV_per_atom": -3.286, "energy_above_hull_meV_per_atom": 9, "band_gap_eV": 3.19, "gap_is_direct": false, "least_direct_gap_eV": 3.53, "density_g_per_cm3": 6.65, "volume_Å3_per_atom": 14.65, "magnetic_order_without_4f_moments": "ferromagnetic", "kind_of_order_is_decided_in_this_method": true, "net_moment_without_4f_moments_μB_per_formula_unit": 5.0, "dimensions_of_bonding": 3, "is_polar": true, "nearest_neighbours_Å": {"Fe–O": 1.89, "Pm–O": 2.29}, "neighbours": {"Pm1 and Pm2": "7 O at 2.29 to 2.64 Å", "Fe": "4 O (3 at 1.89 and 1 at 1.91 Å) [FeO₄ tetrahedron, angles 97 to 123°]", "O1 and O3": "1 Fe at 1.89 Å and 3 Pm at 2.36 to 2.53 Å", "O2": "1 Fe at 1.91 Å and 4 Pm (2 at 2.62 and 2 at 2.64 Å)", "O4": "4 Pm at 2.29 to 2.36 Å"}, "shortest_distances_of_other_pairs_Å": {"Pm–Fe": 3.31, "Pm–Pm": 3.52}, "lowest_mixture_of_other_formulas": [{"formula": "Pm2O3", "space_group": "Ia-3", "share_of_atoms": 0.5, "formation_energy_eV_per_atom": -3.763, "structure_is_from": "the Materials Project"}, {"formula": "PmFeO3", "space_group": "Pnma", "share_of_atoms": 0.5, "formation_energy_eV_per_atom": -2.826, "structure_is_by_analogy": true}], "energy_above_that_mixture_meV_per_atom": 9}, "structure": {"cell": {"a": 9.141, "b": 11.462, "c": 5.594}, "sites": [["Pm", "4a", 0, 0.1037, 0], ["Pm", "8b", 0.1926, 0.3941, 0.0446], ["Fe", "4a", 0, 0.3081, 0.5761], ["O", "4a", 0, 0.2839, 0.2421], ["O", "4a", 0, 0.4593, 0.7183], ["O", "8b", 0.1553, 0.2387, 0.7492], ["O", "8b", 0.1599, 0.0138, 0.2733]], "relaxed_in": "r²SCAN+U (U = 2.5 eV on Fe)", "before_relaxation": {"source": "a calculated one from the Alexandria database", "space_group": "Cmc2_1", "cell": {"a": 9.195, "b": 11.524, "c": 5.626}, "sites": [["Pm", "4a", 0, 0.1032, 0], ["Pm", "8b", 0.1933, 0.3939, 0.0445], ["Fe", "4a", 0, 0.308, 0.5761], ["O", "4a", 0, 0.2846, 0.2401], ["O", "4a", 0, 0.4595, 0.7188], ["O", "8b", 0.1559, 0.2381, 0.75], ["O", "8b", 0.1598, 0.0137, 0.2736]]}}, "notes_on_the_results": {"notes": ["Through its 7 O, Pm1 shares edges with 8 Pm and 1 Fe, and corners with 2 Pm and 1 Fe. Through its 7 O, Pm2 shares a face with 1 Pm, edges with 5 Pm and 1 Fe, and corners with 5 Pm and 3 Fe. Through its 4 O, Fe shares edges with 3 Pm, and corners with 7 Pm.", "The relaxed crystal is itself among the listed phases, one built by analogy with a form of Sm₃FeO₆.", "Occupations of the d shells' natural orbitals, out of 1 for each spin, with U = 2.5 eV on Fe: Fe, majority 1.00 × 2, 0.99 × 3 and minority 0.24, 0.23, 0.20, 0.12 × 2.", "The band gap runs from the top of the valence bands at the zone-boundary point k = (0.5, 0.5, 0) in the majority spin to the bottom of the conduction bands at a point near k = (0, 0, 0.25) in the other. The least direct gap within one spin lies at the zone-boundary point k = (0, 1, 0). Here k is in the reciprocal axes of the conventional cell."]}, "run_times": {"relaxation_and_ground_state": ["The learned potential PET-OMat, first guess at the structure, which DFT may not use (20 atoms): 9 s on 4 vCPUs (AMD EPYC).", "Our DFT code, r²SCAN+U single point, 9 runs: from 9 s (20 atoms, 24 k-points, spin-polarised, light settings) to 29 s (40 atoms, 12 k-points, spin-polarised, light settings) on 4 vCPUs (AMD EPYC), summing to 2.7 min.", "Our DFT code, r²SCAN+U single point, 9 runs (spin-polarised): from 12 s (40 atoms, 16 k-points, light settings) to 3.6 min (80 atoms, 32 k-points) on 16 vCPUs, summing to 6.4 min.", "Our DFT code, r²SCAN+U relaxation (20 atoms, 36 k-points, spin-polarised, 6 steps): 19 s on 16 vCPUs (Intel Xeon).", "Our DFT code, r²SCAN+U single point with band energies, 2 runs (20 atoms, 128 k-points, spin-polarised): 19 s (bands at 21 k-points) and 23 s (bands at 56 k-points) on 16 vCPUs (AMD EPYC).", "Together these used 2.2 vCPU-hours."]}}